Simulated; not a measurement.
{"formula": "Ag3ZnF7", "space_group": "Cm", "property": "band gap", "method": {"name": "HSE06, without phonons or spin–orbit coupling", "program": "dft", "known_error": "We have no test on such magnets, and in our tests on 44 magnetic insulators of 3d metals HSE06 missed the measured gap by 0.7 eV on average."}, "notes": ["HSE06's band edges were sought on its k-mesh, at points where the ground state's bands lie at or near their edges, and where its own levels pointed to a narrower gap. So a place that symmetry doesn't fix is usually taken from those bands, and is only rough.", "Coordinates of k are in the reciprocal axes of the conventional cell.", "The remaining notes are on the crystal's structure and ground state.", "r²SCAN can choose the wrong magnetic order, or give one to a crystal that really has none."], "caution": "The crystal's structure or ground state is in some doubt; see the notes after the results.", "values": {"band_gap_eV": 1.59, "gap_type": "indirect", "valence_top_at": "zone-boundary point k = (0, 0, 0.5)", "conduction_bottom_at": "zone-boundary point k = (0.5, 0.5, −0.5)", "least_direct_gap_eV": 1.64, "least_direct_gap_at": "near k = (0, 0.5, 0.5)", "sizes_of_the_largest_moments_within_atomic_spheres_μB": {"Ag": 0.6, "F": 0.11}}, "structure": {"cell": {"a": 7.563, "b": 7.767, "c": 5.572, "beta": 114.2}, "sites": [["Ag", "2a", 0, 0, 0], ["Ag", "4b", 0.0077, 0.2745, 0.5018], ["Zn", "2a", 0.5036, 0, 0.9999], ["F", "2a", 0.3341, 0, 0.1947], ["F", "2a", 0.6621, 0, 0.778], ["F", "2a", 0.9959, 0, 0.4585], ["F", "4b", 0.1429, 0.3019, 0.2446], ["F", "4b", 0.3713, 0.2045, 0.7591]], "relaxed_in": "r²SCAN", "starting_structure": "a calculated one from the Alexandria database"}, "ground_state": {"method": "r²SCAN", "program": "dft", "energy_above_hull_meV_per_atom": 63, "band_gap_eV": 0.31, "magnetic_order": "antiferromagnetic"}, "notes_on_the_results": {"notes": ["The remaining notes are on the crystal's structure and ground state.", "Started from a learned potential's guess instead, DFT relaxes the crystal into another form, with space group P-1 and 13.65 Å³ per atom, which is 5 meV per atom lower."]}, "run_times": {"this_property": ["HSE06 single point with band energies (11 atoms, 48 k-points, bands at 5 k-points, spin-polarised): 37 s on 16 vCPUs (AMD EPYC)."]}}